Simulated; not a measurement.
{"formula": "MnCo", "space_group": "Pm-3m", "property": "relaxed structure and formation energy", "method": {"name": "r²SCAN", "program": "dft", "known_error": "On magnetic metals in our tests, it missed measured formation enthalpies by 0.08 eV per atom and volumes by 2% on average. Its competing phases and elements may have used any of our builds. Put on one zero, their energies agreed within 0.13 meV per atom in nine of ten, but about one magnetic run in fifty ended in another state."}, "notes": ["A learned potential took the relaxation's first steps, and DFT finished it. No distortion of lower symmetry was looked for, except any that an order of spins or orbitals brings, so the crystal may be unstable against one.", "The hull is built from a list of measured and predicted phases of these elements, in the same method. Most of those were relaxed by a learned potential and then loosely by DFT, which in a few left the potential's cell as it was.", "In our tests the cohesive energies of 22 transition metals missed by 0.4 eV per atom on average, and a compound carries its elements' errors in proportion.", "The states at the Fermi level are averaged over about 0.1 eV.", "The formation energy is relative to antiferromagnetic δ-Mn (lower in r²SCAN than its usual form) and ferromagnetic fcc Co (lower in r²SCAN than its usual form).", "The relaxed crystal is itself among the listed phases, one from the Materials Project.", "r²SCAN puts the magnetic metals Cr, Fe and Co too low in energy beside many of their compounds, so one that has been made can seem unstable, most of all where that element is among its competing phases. In our tests, the formation energies of CoSb, Co₂P, Zr₂Co, HfCo₂, FeGe, FeSi and Cr₃Si lay about 0.1 to 0.2 eV per atom above measured ones, but those of Pt's alloys with Cr or Fe (CrPt₃, FePt, FePt₃ and Fe₃Pt) lay about as far below.", "r²SCAN can give a metal moments that are too large, or that the real one lacks, and can choose the wrong order.", "r²SCAN's large moments on Mn made several metals' volumes over 5% too large in our tests."], "caution": "Some of these results are doubtful; see the notes after them.", "structure": {"cell": {"a": 2.841}, "sites": [["Mn", "1a", 0, 0, 0], ["Co", "1b", 0.5, 0.5, 0.5]], "relaxed_in": "r²SCAN", "before_relaxation": {"source": "a calculated one from the Alexandria database", "space_group": "Pmmn", "origin_choice": 2, "cell": {"a": 2.47, "b": 3.919, "c": 4.318}, "sites": [["Mn", "2a", 0.25, 0.25, 0.0885], ["Co", "2b", 0.25, 0.75, 0.4197]]}}, "values": {"formation_energy_eV_per_atom": -0.118, "energy_above_hull_meV_per_atom": 71, "cohesive_energy_eV_per_atom": 4.1, "band_gap_eV": 0.0, "states_at_fermi_level_per_eV_per_atom": 0.74, "unenhanced_sommerfeld_coefficient_mJ_per_K2_per_mol_of_atoms": 1.75, "density_g_per_cm3": 8.24, "volume_Å3_per_atom": 11.47, "magnetic_order": "ferromagnetic", "kind_of_order_is_decided_in_this_method": true, "net_moment_μB_per_formula_unit": 4.04, "dimensions_of_bonding": 3, "is_polar": false, "nearest_neighbours_Å": {"Mn–Co": 2.46}, "neighbours": {"Mn": "8 Co at 2.46 Å and 6 Mn at 2.84 Å", "Co": "8 Mn at 2.46 Å and 6 Co at 2.84 Å"}, "lowest_mixture_of_other_formulas": [{"formula": "MnCo2", "space_group": "Cmmm", "share_of_atoms": 0.5, "formation_energy_eV_per_atom": -0.151, "structure_is_from": "our own calculations"}, {"formula": "Mn2Co", "space_group": "I4/mmm", "share_of_atoms": 0.5, "formation_energy_eV_per_atom": -0.227, "structure_is_from": "our own calculations"}], "energy_above_that_mixture_meV_per_atom": 71}, "notes_on_the_results": {"notes": ["The crystal's relaxation moved far from the starting structure.", "The crystal's relaxation began in space group Pmmn with 4 atoms in the primitive cell, and ended within 0.03 Å of the higher symmetry of space group Pm-3m.", "No other structure of this formula was found to lie lower."]}, "run_times": {"relaxation_and_ground_state": ["The learned potential PET-OMat, first guess at the structure, which DFT may not use (4 atoms): 8 s on 4 vCPUs (AMD EPYC).", "r²SCAN single point, 3 runs (4 atoms, spin-polarised): from 37 s (224 k-points) to 9.8 min (882 k-points, light settings) on 4 vCPUs, summing to 14 min.", "r²SCAN single point (8 atoms, 504 k-points, spin-polarised, light settings): 2.2 min on 16 vCPUs (Intel Xeon).", "r²SCAN relaxation, 22 runs (spin-polarised): from 9 s (8 atoms, 360 k-points, 4 steps) to 34 s (8 atoms, 420 k-points, 14 steps) on 16 vCPUs, summing to 7.3 min.", "r²SCAN single point, 26 runs: from 7 s to 22 s (both of those: 4 atoms, 1,008 k-points, spin-polarised, light settings) on 4 vCPUs (AMD EPYC), summing to 5.4 min.", "r²SCAN single point, 21 runs (8 atoms, spin-polarised): from 5 s (504 k-points, light settings) to 42 s (480 k-points, light settings) on 16 vCPUs (AMD EPYC), summing to 4.7 min.", "r²SCAN relaxation (8 atoms, 360 k-points, spin-polarised, 41 steps): 62 min on 4 vCPUs (Intel Xeon).", "r²SCAN relaxation, 9 runs (spin-polarised): from 20 s (4 atoms, 896 k-points, 4 steps) to 5.0 min (4 atoms, 4,394 k-points, 9 steps) on 4 vCPUs (Intel Xeon), summing to 12 min.", "r²SCAN single point, 20 runs (spin-polarised): from 14 s (4 atoms, 882 k-points, light settings) to 84 s (4 atoms, 960 k-points, light settings) on 4 vCPUs (Intel Xeon), summing to 10 min.", "r²SCAN single point, with its SCF unconverged (8 atoms, 504 k-points, spin-polarised, light settings): 9.8 min on 4 vCPUs (Intel Xeon).", "r²SCAN single point with band energies (2 atoms, 9,826 k-points, bands at 285 k-points, spin-polarised): 15 s on 4 vCPUs (Intel Xeon).", "Together these used 11 vCPU-hours."]}}